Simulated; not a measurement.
{"formula": "Mg2HfO4", "space_group": "Fd-3m", "property": "Seebeck coefficient against doping and temperature", "of": {"carriers": "electrons"}, "method": {"name": "Boltzmann equation at a constant relaxation time, on r²SCAN's bands with spin–orbit coupling", "program": "The DFT code and BoltzTraP2 26.3.1", "known_error": "In our only tests with gaps over 1 eV in r²SCAN, on three oxides and TiCoSb, whose gaps reach 2.2 eV, it fell short of all 14 measured coefficients, typically by a third."}, "notes": ["BoltzTraP2 interpolated the bands from 62 k-points that symmetry leaves distinct, and misses further points near the edges by about 3 meV.", "Each mass is that of one parabolic band with as many electrons and the same conductivity or Seebeck coefficient.", "While one sign of carrier conducts, the coefficient depends on how the relaxation time changes with energy, and not on its length. The second set of values has scattering in proportion to the density of states, which in doped crystals missed measurements by more, nearly always falling short, and sometimes had the wrong sign.", "The highest power factor is sought among the dopings of 10¹⁷ to 10²¹ per cm³ that give the coefficient the carriers' own sign, and leave the Fermi level within 0.5 eV of the gap.", "Doping only moves the Fermi level in the static crystal's bands, which is crude at 10²¹ per cm³. Phonon drag and polarons are left out, and whether the crystal can be so doped or so heated isn't calculated.", "The remaining notes are on the crystal's structure and ground state.", "The gap in r²SCAN is typically 20 to 30% too narrow, by our tests."], "caution": "Some of these results are doubtful; see the notes after them.", "structure": {"origin_choice": 2, "cell": {"a": 8.603}, "sites": [["Mg", "16c", 0, 0, 0], ["Hf", "8b", 0.375, 0.375, 0.375], ["O", "32e", 0.2433, 0.2433, 0.2433]], "relaxed_in": "r²SCAN", "starting_structure": "a calculated one from the Open Quantum Materials Database"}, "values": {"net_doping_per_cm3": [1e+18, 1e+19, 1e+20, 1e+21], "seebeck_coefficient_microvolt_per_K": {"300 K": [-376, -188, -56, null], "600 K": [-466, -272, -105, null], "900 K": [-520, -323, -144, null]}, "seebeck_coefficient_with_scattering_by_density_of_states_microvolt_per_K": {"300 K": [-326, -146, -34, null], "600 K": [-416, -224, -69, null], "900 K": [-468, -273, -100, null]}, "conductivity_over_relaxation_time_1e18_per_ohm_m_s": {"300 K": [0.069, 0.68, 6.4, null], "600 K": [0.067, 0.66, 6.3, null], "900 K": [0.064, 0.64, 6.1, null]}, "fermi_level_above_the_conduction_band_bottom_eV": {"300 K": [-0.05, 0.02, 0.19, null], "600 K": [-0.15, -0.02, 0.17, null], "900 K": [-0.27, -0.09, 0.15, null]}, "conductivity_mass_in_electron_masses": {"300 K": [0.41, 0.41, 0.44, null], "600 K": [0.42, 0.42, 0.45, null], "900 K": [0.44, 0.44, 0.46, null]}, "seebeck_mass_in_electron_masses": {"300 K": [0.4, 0.4, 0.41, null], "600 K": [0.4, 0.4, 0.41, null], "900 K": [0.41, 0.41, 0.41, null]}, "highest_power_factor_over_relaxation_time_1e10_W_per_m_K2_s": {"300 K": 2.6, "600 K": 7.2, "900 K": 13}, "doping_at_that_power_factor_per_cm3": {"300 K": 2e+19, "600 K": 6e+19, "900 K": 1e+20}, "seebeck_coefficient_at_that_power_factor_microvolt_per_K": {"300 K": -131, "600 K": -136, "900 K": -137}, "gap_of_these_bands_eV": 5.22}, "ground_state": {"method": "r²SCAN", "program": "dft", "energy_above_hull_meV_per_atom": 78, "magnetic_order": "none"}, "notes_on_the_results": {"notes": ["The bands have a gap of 5.22 eV, against a gap of 5.22 eV without spin–orbit coupling.", "Within 0.3 eV of their bottom, the conduction bands have minima at Γ (one valley).", "A null Seebeck coefficient at one doping is where the Fermi level would lie over 0.5 eV beyond the gap, which wasn't calculated."]}, "run_times": {"this_property": ["r²SCAN+SOC single point with band energies, 3 runs (14 atoms, 4×4×4 k-mesh): from 8 s (bands at 16 k-points) to 12 s (bands at 70 k-points) on 16 vCPUs (AMD EPYC), summing to 29 s.", "BoltzTraP2, band interpolation and Boltzmann transport (14 atoms, 12 bands, 62 irreducible k-points): 6 s on 4 vCPUs (AMD EPYC).", "BoltzTraP2, band interpolation and search for valleys (14 atoms, 12 bands, 62 irreducible k-points): 2 s on 4 vCPUs (AMD EPYC).", "Together these used 8.3 vCPU-minutes."]}}